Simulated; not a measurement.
{"formula": "PbRhTeO6", "space_group": "P-31c", "property": "band gap and magnetic moments under pressure", "method": {"name": "r²SCAN, from cells of slightly less and more volume with the shape and atoms relaxed, at 0 K", "program": "dft", "known_error": "In our tests of r²SCAN on nine mostly stiff crystals without moments, the gap's dE/d ln V was on average 1.0 eV from the measured one and its dE/dP 7 meV per GPa, though a soft crystal's error per GPa can be many times that, and those tests say nothing of a magnet's slopes."}, "notes": ["The slopes leave out spin–orbit coupling, which can change them.", "The remaining notes are on the crystal's structure and ground state.", "The magnetic orders were compared without spin–orbit coupling, which is strong on Rh, and can change which is lowest.", "r²SCAN can choose the wrong magnetic order, or give one to a crystal that really has none."], "caution": "Some of these results are doubtful; see the notes after them.", "structure": {"cell": {"a": 5.226, "c": 10.734}, "sites": [["Pb", "2b", 0, 0, 0], ["Rh", "2c", "1/3", "2/3", 0.25], ["Te", "2d", "2/3", "1/3", 0.25], ["O", "12i", 0.0064, 0.3792, 0.6485]], "relaxed_in": "r²SCAN", "starting_structure": "a calculated one from the Alexandria database"}, "values": {"gap_slope_with_pressure_meV_per_GPa": null, "gap_slope_with_log_volume_eV": null, "least_direct_gap_slope_with_log_volume_eV": null, "log_moment_slope_with_log_volume": 1.63, "hydrostatic_bulk_modulus_GPa": 82.6}, "ground_state": {"method": "r²SCAN", "program": "dft", "energy_above_hull_meV_per_atom": 19, "band_gap_eV": 0.16, "band_gap_with_spin_orbit_eV": 0.15, "magnetic_order": "antiferromagnetic"}, "notes_on_the_results": {"notes": ["With 1% less and more volume (steps of 0.01 in ln V), and the shape and atoms relaxed, in the same magnetic order, the pressure changes by +0.83 and −0.83 GPa, which is a bulk modulus of 82.6 GPa. Each 1% of volume changes a by 0.13% and c by 0.74%.", "The r²SCAN gap changes by −46 meV when squeezed and by +41 meV when stretched. Those make no single slope. The squeezed side alone gives a dE/d ln V of 4.60 eV and the stretched side 4.09, and neither counts as a result.", "The least direct gap changes by −51 meV when squeezed and by +46 meV when stretched. Those make no single slope. The squeezed side alone gives a dE/d ln V of 5.10 eV and the stretched side 4.56, and neither counts as a result.", "The integral of the spin density's size, which is 0.11 μB per atom, changes by −1.84% when squeezed and by +1.43% when stretched, so d ln m/d ln V is 1.63.", "The remaining notes are on the crystal's structure and ground state.", "In its magnetic order, a distortion strains the crystal by up to 1.4% and shifts atoms by up to 0.05 Å, which is averaged out in the structure that is given.", "The ground state's band edges weren't searched for again with spin–orbit coupling, so its gap with that may be too wide.", "Without a U, the gap in r²SCAN of a compound with moments on an open d shell can be several times too narrow."]}, "run_times": {"this_property": ["r²SCAN relaxation in a fixed cell, 9 runs (36 atoms, 84 k-points, spin-polarised): from 92 s (1 step) to 7.3 min (8 steps) on 16 vCPUs (Intel Xeon), summing to 34 min.", "r²SCAN single point with band energies, 3 runs (36 atoms, 84 k-points, spin-polarised): from 3.6 min (bands at 187 k-points) to 4.2 min (bands at 183 k-points) on 16 vCPUs (Intel Xeon), summing to 11 min.", "Together these used 12 vCPU-hours."]}}